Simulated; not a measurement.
{"formula": "Zr5Pb3", "space_group": "P6_3/mcm", "property": "Bader charges", "method": {"name": "r²SCAN, with Bader's analysis of the density", "program": "our DFT code", "known_error": "In our tests on over 100 crystals, our DFT code's and VASP's mean charges of an element differed by 0.01 e in the median, and by about 0.3 e at most, in perchlorates, where our DFT code's match a calculation with all the electrons."}, "notes": ["Sites are numbered by element in the order of the structure's list, and are given only where an element's atoms differ by 0.05 e or more.", "A Bader charge is not an oxidation state: in a salt it's usually smaller, and in an alloy it also counts how the atoms share the space.", "Our own script averages the atoms' charges, and gives any maximum of the density on a bond between two like atoms of a non-metal or metalloid to those atoms.", "Electrons between the atoms, as in an electride, count as an atom's unless the density has a maximum there.", "The values leave out spin–orbit coupling."], "values": {"mean_charges_e": {"Zr": 1.03, "Pb": -1.72}, "charges_of_unlike_sites_e": {"Zr1": 1.0, "Zr2": 1.06}, "mean_basin_volumes_Å3": {"Zr": 19.1, "Pb": 31.2}}, "structure": {"cell": {"a": 8.626, "c": 5.863}, "sites": [["Zr", "4d", "1/3", "2/3", 0], ["Zr", "6g", 0.2478, 0, 0.25], ["Pb", "6g", 0.6099, 0, 0.25]], "relaxed_in": "r²SCAN", "starting_structure": "a measured one from the Crystallography Open Database"}, "ground_state": {"method": "r²SCAN", "program": "our DFT code", "energy_above_hull_meV_per_atom": 0, "magnetic_order": "none"}, "run_times": {"this_property": ["Our DFT code, r²SCAN single point with Bader charges (16 atoms, 324 k-points): 47 s on 4 vCPUs (AMD EPYC)."]}}